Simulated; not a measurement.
{"fragment": "NHNH", "formula": "H2N2", "covered_by": "O*, 12 in the cell, or 11.8 a nm²", "face": "Ru(0001)", "about": "Part of a network of reactions for the thermal atomic layer deposition of Ru on itself. The slab was cut from the crystal at rev-vdW-DF2's lattice (a = 2.711, c = 4.276 Å), and is 6.4 Å thick, with its lowest 50% of atoms held. In rev-vdW-DF2's tests of this slab with Cl, CO and an adatom, a finer k-mesh than the energies' moved an energy of adsorption by up to 0.01 eV (0.5%), a wider cell (where the site was the same) by 0.01 eV (0.6%), and more held layers by 0.07 eV (3.3%), where the percentages are of those energies' mean size.", "method": "Plane-wave PAW DFT in our DFT code. rev-vdW-DF2 made the structures and vibrations, from starts that learned potentials proposed, and r²SCAN+rVV10, optB88-vdW and RPBE are single points on those structures. optB88-vdW is close kin to rev-vdW-DF2, so their agreement shows little. RPBE has no dispersion, so it binds large fragments too weakly, to the slab and to each other. A star marks what is adsorbed. Energies are electronic, with no zero-point energy unless they say so. PET-MAD ran with D3 dispersion. The slab is Ru64, with its lowest 32 atoms held, in a cell of 1.02 nm² by 22.5 Å, with a dipole correction. Its k-mesh is 2×2 shifted for structures and 3×3 shifted for energies, which are extrapolated from a Gaussian smearing of 0.2 eV. Each energy had a search for lower electronic states. rev-vdW-DF2's also tested for a magnet, and the other methods have spin only where it found one. In a bond or a structure the slab's atoms are marked (s) and the layer's (l), and z is from the slab's highest atom under the layer alone. Atoms count as bonded within 1.22 times the sum of their covalent radii plus 0.1 Å, and hollows of different stacking aren't told apart. Wavenumbers are with the slab held still, so by the reduced mass the stretch of a bond to one of its atoms is too low, by up to about half where that atom is much the lighter. The layer is held still too, so the stretch of a heavy atom's bond to one of its light atoms can be several times too low. The layer's copies are spectators, and whatever the equation names is added to them. Every structure has that same count, which stay whole on the slab but are arranged anew, and its energy is taken against the layer alone, as its own search arranged it, which needn't be the lowest way. What is added can squeeze the spectators into the rest of a small cell, which can cost more than on a wide face at this coverage. Only a metal atom that is added, bare or in a complex, may bond to spectators, and not if one of its ligands is their like. Any other bond to one counts as another species, and so as another step. Whether such a layer would form, or last at a process's temperature, isn't tested here.", "the_layer_alone_in_rev-vdW-DF2": {"copies_by_their_bonds": {"O to 3 Ru": 12}}, "known_errors": ["Against 9 binding energies of H, O and small molecules on Ru, Rh and Ir, derived from measurements, the mean absolute error was 0.33 eV (29% of the mean size) in rev-vdW-DF2, 0.49 (43%) in r²SCAN+rVV10, 0.33 (29%) in optB88-vdW and 0.29 (25%) in RPBE. In rev-vdW-DF2, all of them were too strong. RPBE's error is mostly that of NH₃ and two alkanes, which it binds too weakly or not at all. In rev-vdW-DF2, 7 differences between them of over 0.2 eV (0.61 on average) were 25% off, and 100% had the right sign. So rev-vdW-DF2 missed our pass mark (0.2 eV and 25%, with differences under 50% off and 85% right in sign). Trends between faces are barely tested. No measured case had a halogen, a precursor or a large ligand, or was on Mo or a compound.", "That check is of clean faces. Among spectators only two values were checked, water's binding among O on Ru and CO's barrier to burning among O on Rh (with 0.44 of a layer, against the measured 0.5), and the mean absolute error was 0.18 eV (20% of the mean size) in rev-vdW-DF2, 0.33 (37%) in r²SCAN+rVV10, 0.18 (21%) in optB88-vdW and 0.27 (30%) in RPBE. These are too few for a pass.", "A lower arrangement may exist. A fragment that is no step's reactant has seldom had such a start.", "Of 161 random states and tops on covered faces, a search twice as long from another seed found one lower by over 0.1 eV for 29 (18%), by 1.12 eV at most, and only a higher one for 25. It found one for 1 of the 2 that had none.", "In 14 random cases with no spin in the narrower cells, VASP's r²SCAN+rVV10 gave the saddles' heights over their two ends within 0.008 eV of this program's on average (1.0% of their mean size), and 0.04 eV at worst."], "search": "The learned potential PET-MAD relaxed 56 starts, and then 32 changes to the lowest. Another learned potential relaxed the lowest again. DFT relaxed 4 of the proposed structures.", "reaction": "NHNH(g) → NHNH*", "its_energy_eV": {"covered": {"rev-vdW-DF2": -1.43, "r²SCAN+rVV10": -1.7, "optB88-vdW": -1.36, "RPBE": -0.41, "range": "1.29 eV, 105% of their mean size (0.34 eV without RPBE)", "signs": "agree"}, "clean": {"rev-vdW-DF2": -2.61, "r²SCAN+rVV10": -2.87, "optB88-vdW": -2.5, "RPBE": -1.64}}, "rise_from_the_clean_face_eV": {"rev-vdW-DF2": 1.19, "r²SCAN+rVV10": 1.17, "optB88-vdW": 1.14, "RPBE": 1.24, "range": "0.10 eV, 8% of their mean size (0.05 eV without RPBE)", "signs": "agree"}, "in_rev-vdW-DF2": {"bonded": "N to 2 Ru; N to 1 Ru", "bonded_on_the_clean_face": "N to 2 Ru (×2)", "bonds_to_the_slab_Å": {"N1–Ru(s)": [2.08, 2.13], "N3–Ru(s)": [2.05]}, "own_bonds_Å": {"N1–H2": 1.03, "N1–N3": 1.37, "N3–H4": 1.03}, "bader_charge_e": -0.37, "bader_charges_e": {"N1": -0.6, "H2": 0.41, "N3": -0.56, "H4": 0.38}, "work_function_eV": {"the_layer_alone": 6.48, "with_it": 5.8}, "wavenumbers_cm-1": "205 249 368 447 461 603 721 1053 1190 1327 3268 3273", "to_the_nearest_spectators_Å": ["H4–O(l) 2.87", "N1–O(l) 2.90", "N1–O(l) 2.91"], "structure_Å": "N1 0.00 0.00 1.59; H2 -0.49 -0.37 2.42; N3 1.16 0.69 1.84; H4 1.77 0.19 2.51; Ru(s) 0.27 -1.34 -0.04; Ru(s) -1.00 0.87 -0.02; Ru(s) 1.64 0.92 -0.14; O(l) 4.22 -0.56 1.23; O(l) -2.34 1.66 1.20; O(l) 0.28 -2.88 1.22"}, "run_times": ["a search for a fragment's layers with the learned potential PET-MAD (82 atoms): 707 s on 16 vCPUs (AMD EPYC).", "anneals by molecular dynamics, and relaxations with a learned potential, and not DFT (76 atoms): 113 s on one shared H100.", "relaxations with a learned potential, and not DFT, 2 runs (76 to 80 atoms): 1 s each on one shared H100.", "rev-vdW-DF2 relaxation of a slab in our DFT code, 8 runs (76 to 80 atoms): 34 to 207 s each on 16 vCPUs (AMD EPYC, Intel Xeon).", "rev-vdW-DF2 single point on a slab in our DFT code, with a search for lower electronic states, 3 runs (76 to 80 atoms): 17 to 233 s each on 16 vCPUs (AMD EPYC).", "a search for a fragment's poses with the learned potential PET-MAD (68 atoms): 156 s on 16 vCPUs (AMD EPYC).", "a search for a fragment's poses among spectators with the learned potential PET-MAD (80 atoms): 244 s on 16 vCPUs (Intel Xeon).", "r²SCAN+rVV10 single point on a slab in our DFT code, with a search for lower electronic states, 2 runs (76 to 80 atoms): 132 to 1,031 s each on 16 vCPUs (AMD EPYC, Intel Xeon).", "optB88-vdW single point on a slab in our DFT code, with a search for lower electronic states, 2 runs (76 to 80 atoms): 44 to 57 s each on 16 vCPUs (AMD EPYC).", "RPBE single point on a slab in our DFT code, with a search for lower electronic states, 2 runs (76 to 80 atoms): 33 to 69 s each on 16 vCPUs (AMD EPYC).", "rev-vdW-DF2 force constants of an adsorbate by finite differences in our DFT code (80 atoms): 594 s on 16 vCPUs (Intel Xeon)."]}